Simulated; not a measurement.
{"material": "amorphous As₅Se₅₀Te₄₅", "nominal_atomic_percent": {"As": 5.0, "Se": 50.0, "Te": 45.0}, "how_its_cells_were_made": "A learned potential (a NEP) cooled 6 melts of about 100 atoms (starting temperature 1200 K) at 0.7 K/ps, under 0.3 GPa, and another, PET-MAD, annealed them. VASP, in r²SCAN+rVV10 without spin, then relaxed each glass's atoms and volume at 0 K. The melts were cooled under a load, which was chosen to bring six trial glasses near their measured densities. So fast a quench leaves more disorder than a real glass has, and the composition may really crystallise or unmix.", "cell": "Number 2 of 5. One cell's values scatter about the glass's.", "atoms_in_the_cell": {"As": 4, "Se": 50, "Te": 45}, "structure": {"method": "A learned potential's quench, last relaxed in r²SCAN+rVV10 by our DFT code.", "cubic_cell_side_angstrom": 14.709, "positions_angstrom": {"As": [[14.32, 6.78, 14.31], [12.96, 6.55, 9.05], [2.78, 12.59, 6.87], [9.08, 8.87, 9.65]], "Se": [[13.23, 5.63, 1.45], [2.17, 3.55, 7.74], [13.94, 1.39, 0.54], [4.01, 5.51, 12.9], [8.82, 12.15, 6.75], [10.07, 14.12, 13.73], [9.82, 11.13, 3.23], [0.34, 10.36, 1.59], [1.91, 8.23, 12.05], [1.87, 12.51, 4.51], [0.18, 9.03, 10.58], [2.17, 2.22, 4.49], [5.05, 10.51, 4.55], [7.86, 7.76, 3.8], [3.81, 12.2, 1.16], [11.33, 3.39, 3.55], [10.08, 14.59, 2.61], [7.1, 14.44, 11.22], [10.15, 10.23, 13.37], [4.04, 12.28, 10.08], [1.63, 7.5, 0.73], [1.77, 14.6, 7.67], [12.52, 10.25, 13.59], [12.0, 2.74, 7.6], [3.18, 5.49, 8.73], [14.17, 4.49, 9.56], [9.28, 1.31, 8.45], [7.41, 4.48, 9.06], [14.45, 10.47, 7.63], [5.71, 4.56, 3.3], [5.66, 2.97, 8.97], [12.97, 7.78, 11.14], [7.25, 6.63, 14.61], [3.77, 2.99, 6.1], [6.11, 7.8, 10.95], [10.03, 5.93, 7.25], [6.59, 10.51, 13.58], [8.22, 11.0, 10.4], [4.44, 3.86, 14.42], [0.2, 4.66, 13.39], [10.77, 5.58, 9.5], [13.96, 1.9, 6.64], [5.72, 2.25, 13.1], [11.98, 7.59, 4.89], [4.58, 6.23, 6.14], [11.19, 9.56, 8.69], [4.75, 13.79, 6.34], [2.47, 10.28, 13.2], [1.45, 1.69, 11.98], [11.62, 12.43, 10.63]], "Te": [[1.59, 0.97, 14.47], [9.56, 5.5, 3.43], [2.52, 5.57, 2.15], [7.02, 1.32, 5.08], [1.46, 5.12, 11.06], [3.61, 1.18, 2.71], [5.48, 7.91, 13.52], [1.01, 6.76, 6.45], [9.65, 8.08, 12.12], [2.95, 9.51, 3.61], [10.35, 14.63, 11.24], [13.01, 13.7, 1.46], [6.87, 5.18, 5.49], [13.39, 0.57, 4.52], [1.02, 12.75, 1.2], [12.37, 10.76, 2.27], [4.61, 7.33, 2.75], [7.89, 3.61, 2.03], [12.15, 5.1, 6.1], [6.14, 10.6, 1.36], [8.78, 9.2, 1.92], [6.88, 0.6, 8.68], [11.08, 5.17, 0.11], [12.09, 13.17, 5.71], [6.42, 0.92, 0.61], [5.65, 8.35, 7.27], [9.25, 3.05, 12.48], [14.6, 13.54, 9.08], [7.62, 13.39, 14.01], [4.38, 13.13, 3.66], [13.27, 12.51, 12.56], [14.4, 7.52, 4.13], [13.77, 11.1, 4.95], [11.88, 3.98, 12.4], [1.81, 11.94, 11.31], [6.89, 11.49, 8.29], [14.05, 0.93, 10.82], [9.61, 1.94, 5.87], [7.6, 5.12, 11.57], [4.53, 14.52, 11.35], [3.96, 8.37, 9.53], [10.21, 9.99, 6.35], [7.62, 14.04, 3.16], [10.54, 2.2, 1.36], [1.9, 9.32, 7.08]]}}, "density": {"method": "The volume that VASP's r²SCAN+rVV10 gave after the learned potential's quench.", "known_error": "It was about 4% under the measured density in 32 chalcogenide glasses and films.", "g_per_cm3": 5.21}, "thermal_conductivity": {"method": "Calculated by the harmonic theory of Allen and Feldman, in r²SCAN+rVV10 without spin, by our plane-wave PAW DFT code. That relaxed the cell's atoms again at its volume, to 0.003 eV/Å, and found its force constants by perturbation theory, at 300 eV and Γ. They were interpolated to 4×4×4 wavevectors. The long-ranged forces of the Born charges are left out in this cell, where the filled and empty levels at that k-point, which may be a defect's, lie within 0.5 eV, and the levels there are smeared by 0.05 eV. A mode's diffusivity sums its couplings to the others by the heat flux, and we gave that sum's delta function a Gaussian's standard deviation of 0.28 meV, which is four spacings of the lower half of the modes. The modes have Bose–Einstein statistics, and the structure is frozen at every temperature. Anharmonicity, the long free paths of sound waves, any electrons' heat and a film's interfaces are left out.", "known_error": "It usually reads low, and it failed its check on changes. For about 35 chalcogenide glasses and films at room temperature, it gave a median of about 0.75 of the measured value, and 0.6 to 1.15 for eight in ten. Most bulk selenides read about 0.7, as did Ge₂Sb₂Te₅, the best-measured film, while one laboratory's films and two Te-rich glasses mostly read high. It followed the changes among bulk Ge–Ga–Se glasses, but among like tellurides it did worse than assuming none. Other temperatures are unchecked, and many such glasses soften or crystallise below 600 K.", "cautions": ["Some of these results are doubtful; see the notes after them."], "at_300_k_w_per_m_k": 0.152, "along_x_y_and_z_at_300_k_w_per_m_k": [0.158, 0.149, 0.148], "by_temperature_w_per_m_k": {"100 K": 0.144, "150 K": 0.148, "200 K": 0.15, "250 K": 0.151, "300 K": 0.152, "400 K": 0.152, "500 K": 0.152, "600 K": 0.152}, "notes_on_the_results": {"cautions": ["In this cell, some interpolated modes away from Γ are imaginary, and are left out."]}}, "notes_on_the_results": {"remarks": ["One melt gave no relaxation. The relaxation stalled."]}, "run_times": ["r²SCAN+rVV10 relaxation, perturbation theory and Allen–Feldman sums in our DFT code (99 atoms): 1,047 s on 16 vCPUs (AMD EPYC)."]}